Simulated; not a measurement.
{"formula": "Zr2NbMn9", "space_group": "R-3m", "property": "magnetic ground state among collinear orders", "method": {"name": "r²SCAN", "program": "dft", "known_error": "On metals of V to Ni other than oxides and halides in our tests, it told rightly whether a magnet has a net moment or is an antiferromagnet in 82 of 96, made strong magnets' net moments 14% too large on average, and gave moments to 13 of 22 that have no magnetic order. Its competing phases and elements may have used any of our builds. Put on one zero, their energies agreed within 0.13 meV per atom in nine of ten, but about one magnetic run in fifty ended in another state."}, "notes": ["The moments are spins alone, and a site's is that within a sphere whose radius is about 0.4 of its atom's shortest bond.", "A label such as Mn1 counts that element's sites, in the structure's order.", "Plain r²SCAN's moments in the antiferromagnetic metals that we tested were about right where the measured ones are large, but 1 to 2 μB too high where those are about 2 μB or less. Plain r²SCAN also gives moments, small or large, to many metals that have no magnetic order.", "r²SCAN's large moments on Mn made several metals' volumes over 5% too large in our tests."], "caution": "Some of these results are doubtful; see the notes after them.", "values": {"magnetic_order": "antiferromagnetic", "kind_of_order_is_decided_in_this_method": true, "net_moment_μB_per_formula_unit": 0.0, "site_moments_μB": {"Zr": [0.25, -0.25], "Mn1": [3.14, -3.14], "Mn2": [3.33, -3.33], "Mn3": [3.25, -3.25, 3.09, -3.09]}, "list_of_orders": [{"order": "the ground state's order (spins opposed in all of the Mn2–Mn3 pairs at 2.50 Å, 2/3 of the Mn3–Mn3 pairs at 2.51 Å and all of the Mn1–Mn3 pairs at 2.54 Å)", "energy_meV_per_magnetic_atom": -214}, {"order": "spins opposed in 2/3 of the Mn2–Mn3 pairs at 2.50 Å, 2/3 of the Mn3–Mn3 pairs at 2.51 Å, 2/3 of the Mn1–Mn3 pairs at 2.54 Å and 2/3 of the Mn2–Nb pairs at 2.98 Å (0.3 μB on Nb)", "energy_meV_per_magnetic_atom": -177}, {"order": "spins opposed in 2/3 of the Mn2–Mn3 pairs at 2.50 Å, 2/3 of the Mn3–Mn3 pairs at 2.51 Å, 2/3 of the Mn1–Mn3 pairs at 2.54 Å and all of the Mn2–Nb pairs at 2.98 Å (0.7 μB on Nb)", "energy_meV_per_magnetic_atom": -172}, {"order": "Mn opposed to Nb (spins opposed in none of the Mn2–Mn3 pairs at 2.50 Å, none of the Mn3–Mn3 pairs at 2.51 Å, none of the Mn1–Mn3 pairs at 2.54 Å and all of the Mn2–Nb pairs at 2.98 Å) (1.5 μB on Nb)", "energy_meV_per_magnetic_atom": 0}]}, "structure": {"cell": {"a": 5.153, "c": 24.403}, "sites": [["Zr", "6c", 0, 0, 0.1383], ["Nb", "3a", 0, 0, 0], ["Mn", "3b", 0, 0, 0.5], ["Mn", "6c", 0, 0, 0.3361], ["Mn", "18h", 0.1622, 0.8378, 0.2497]], "relaxed_in": "r²SCAN", "starting_structure": "a calculated one from the Alexandria database"}, "ground_state": {"method": "r²SCAN", "program": "dft", "energy_above_hull_meV_per_atom": 112}, "notes_on_the_results": {"notes": ["By their coarse meshes of k-points, the list's energies can be several meV off.", "Spins are opposed in all of the Mn2–Mn3 pairs at 2.50 Å and in 2/3 of the Mn3–Mn3 pairs at 2.51 Å.", "This is the lowest state found from 69 collinear starts. The list's distances and energies, per Mn, are from rougher runs with fewer k-points, on one structure close to the final one. With the two compared states relaxed and with the full k-points, this state lies 241 meV per Mn below the state whose large Mn spins are parallel. The list leaves out further states, from −162 up.", "In its magnetic order, a distortion strains the crystal by up to 1.9% and shifts atoms by up to 0.09 Å, which is averaged out in the structure that is given.", "In the relaxed state with parallel spins, an ion's moment is under half of its size here, so that difference isn't a coupling of the spins."]}}